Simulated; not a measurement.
{"formula": "ScRe2O6", "space_group": "P2_1/c", "property": "optical response and colour of a metal", "method": {"name": "r²SCAN", "program": "dft", "known_error": "In our tests on 21 metals, its reflectance near 633 nm missed the measured one by 4 percentage points in the median, but by 19 to 28 in copper, TiN and AuAl₂, and in an earlier test by 38 in VN."}, "notes": ["The spectrum is that of independent particles, without local fields or spin–orbit coupling. The free electrons' damping isn't calculated, but taken as 0.1 eV. The transitions between bands are smeared by 0.1 eV, and their lifetimes, which would smooth peaks and dips, are left out.", "A reflectance is a flat surface's at normal incidence, and the colour is that of its mirror reflection in daylight. They and ε are means over polarisations. The film is free-standing and has that mean ε, and the sunlight is AM1.5G. The sphere is far smaller than the wavelength, and a value for a range is a mean over photon energy. The dip is the lowest clear local minimum from 390 to 750 nm, and its place is only rough.", "The lowest plasmon is taken as the first energy at which ε₁ rises through zero with an ε₂ under 2, or under 5 if that zero is sharp. The strongest peak of energy loss can lie far higher. Over 8 eV ε₁ often grazes zero, so the plasmon can be many eV wide, and another zero could have counted. Its energy hasn't been tested against measurement."], "values": {"unscreened_plasma_energy_of_free_electrons_eV": 2.23, "least_unscreened_plasma_energy_over_polarisations_eV": 0.65, "polarisation_of_plasmon_and_onset": "in the direction in which the crystal conducts best", "lowest_plasmon_eV": 11.41, "interband_onset_eV": null, "reflectance_percent": {"450 nm": 14, "550 nm": 18, "633 nm": 40, "650 nm": 41}, "permittivity_at_633_nm": {"ε1": -1.4, "ε2": 6.9}, "dip_in_reflectance": {"wavelength_nm": 520, "reflectance_percent": 11}, "interband_ε2": {"0.5 eV": 17, "0.75 eV": 13, "1 eV": 14, "1.25 eV": 12, "1.5 eV": 10, "2 eV": 6.2, "3 eV": 2.6, "5 eV": 5.5}, "plasmonic_quality_−ε1/ε2_at_633_nm": 0.2, "colour_CIELAB": {"L*": 55, "a*": 26, "b*": 16, "C*": 30}, "sunlight_absorbed_by_an_opaque_piece_percent": 62, "daylight_through_a_10_nm_film_percent": 71, "width_of_hyperbolic_range_eV": 0.25, "absorption_of_a_small_sphere_in_water_um2_per_um3": {"400 to 700 nm": 18, "700 to 1350 nm": 11}, "mean_interband_ε2_from_800_to_2500_nm": 13}, "structure": {"cell": {"a": 7.485, "b": 4.815, "c": 5.613, "beta": 97.89}, "sites": [["Sc", "2a", 0, 0, 0], ["Re", "4e", 0.3509, 0.0093, 0.3722], ["O", "4e", 0.1185, 0.6753, 0.8261], ["O", "4e", 0.2536, 0.2175, 0.0793], ["O", "4e", 0.4299, 0.7328, 0.1579]], "relaxed_in": "r²SCAN", "starting_structure": "a calculated one from the Materials Project"}, "ground_state": {"method": "r²SCAN", "program": "dft", "energy_above_hull_meV_per_atom": 4, "magnetic_order": "none"}, "notes_on_the_results": {"notes": ["The free electrons' plasma energy is 2.23 eV (2.7 along b, 2.7 along c and 0.6 perpendicular to the bc plane). The plasmon is given for light polarised in the direction in which the crystal conducts best. That polarisation's ε₁ first rises through zero at 1.53 eV, but with an ε₂ of 6.9 that is too damped to count as a plasmon. The lowest zero that is sharp, or has little loss, is the plasmon at 11.41 eV.", "Up to 8 eV, the mean ε₂ of the transitions between bands has local peaks of 14 at 4.1 eV and 4.7 at 6.3 eV. For light polarised in the direction in which the crystal conducts best, the ε₂ of the transitions between bands is already over 1 at 0.3 eV, the lowest energy that is looked at, so no onset is given. A clear window, in which it stays under 1 just above the plasmon, is looked for only where the plasmon lies under 5 eV.", "At 633 nm, by axis, ε is −3.4 + 9.6i at 6° from a, −0.50 + 5.5i nearly perpendicular to the ab plane and −0.21 + 5.8i along b. Depending on the polarisation, the reflectance runs from 34 to 50%, a contrast of 16 points.", "Between 0.5 and 5 eV, a small sphere of it in water absorbs with its most prominent peak at 2.13 eV, where its cross-section for each volume is 35 μm² per μm³ and ε is −1.7 + 5.6i for the polarisation that absorbs most. By 5 eV that cross-section has risen further, to 46. The sphere's plasmon needs ε₁ near −3.5 and a small ε₂.", "From 0.3 eV, the lowest energy that is looked at, to 0.55 eV the crystal is hyperbolic: ε₁ is negative for one polarisation and positive for another, and in both larger in size than ε₂. The loss matters least at 0.44 eV, where ε is −34 + 30i along b and 18 + 7.9i nearly perpendicular to the bc plane. Its upper end is set by the negative ε₁, and just beyond it ε is −18 + 19i along b."]}, "run_times": {"this_property": ["r²SCAN single point with independent-particle optics (18 atoms, 320 k-points, 96 empty bands): 67 min on 16 vCPUs (AMD EPYC)."]}}